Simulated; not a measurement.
{"formula": "Sc3As", "space_group": "Pnma", "property": "optical response and colour of a metal", "method": {"name": "r²SCAN", "program": "dft", "known_error": "In our tests on 21 metals, its reflectance near 633 nm missed the measured one by 4 percentage points in the median, but by 19 to 28 in copper, TiN and AuAl₂, and in an earlier test by 38 in VN."}, "notes": ["The spectrum is that of independent particles, without local fields or spin–orbit coupling. The free electrons' damping isn't calculated, but taken as 0.1 eV. The transitions between bands are smeared by 0.1 eV, and their lifetimes, which would smooth peaks and dips, are left out.", "A reflectance is a flat surface's at normal incidence, and the colour is that of its mirror reflection in daylight. They and ε are means over polarisations. The film is free-standing and has that mean ε, and the sunlight is AM1.5G. The sphere is far smaller than the wavelength, and a value for a range is a mean over photon energy.", "The lowest plasmon is taken as the first energy at which ε₁ rises through zero with an ε₂ under 2, or under 5 if that zero is sharp. The strongest peak of energy loss can lie far higher. Over 8 eV ε₁ often grazes zero, so the plasmon can be many eV wide, and another zero could have counted. Its energy hasn't been tested against measurement."], "structure": {"cell": {"a": 6.877, "b": 8.632, "c": 5.865}, "sites": [["Sc", "4c", 0.0236, 0.25, 0.1418], ["Sc", "8d", 0.1803, 0.0473, 0.6432], ["As", "4c", 0.3744, 0.25, 0.9199]], "relaxed_in": "r²SCAN", "starting_structure": "a calculated one from the Alexandria database"}, "values": {"unscreened_plasma_energy_of_free_electrons_eV": 1.13, "least_unscreened_plasma_energy_over_polarisations_eV": 0.92, "polarisation_of_plasmon_and_onset": "along b", "lowest_plasmon_eV": 15.6, "interband_onset_eV": null, "reflectance_percent": {"450 nm": 35, "550 nm": 43, "633 nm": 49, "650 nm": 48}, "permittivity_at_633_nm": {"ε1": -0.01, "ε2": 15}, "interband_ε2": {"0.5 eV": 44, "0.75 eV": 37, "1 eV": 30, "1.25 eV": 23, "1.5 eV": 21, "2 eV": 15, "3 eV": 7.9, "5 eV": 8.6}, "plasmonic_quality_−ε1/ε2_at_633_nm": 0.0, "colour_CIELAB": {"L*": 72, "a*": 3, "b*": 10, "C*": 10}, "sunlight_absorbed_by_an_opaque_piece_percent": 51, "daylight_through_a_10_nm_film_percent": 38, "width_of_hyperbolic_range_eV": 0.0, "absorption_of_a_small_sphere_in_water_um2_per_um3": {"400 to 700 nm": 21, "700 to 1350 nm": 6.6}, "mean_interband_ε2_from_800_to_2500_nm": 30}, "ground_state": {"method": "r²SCAN", "program": "dft", "energy_above_hull_meV_per_atom": 7, "magnetic_order": "none"}, "notes_on_the_results": {"notes": ["The free electrons' plasma energy is 1.13 eV (1.0 along a, 1.4 along b and 0.9 along c). The plasmon is given for light polarised along b, where the crystal conducts best. That polarisation's ε₁ first rises through zero at 1.17 eV, but with an ε₂ of 17 that is too damped to count as a plasmon. The lowest zero that is sharp, or has little loss, is the plasmon at 15.60 eV.", "For light polarised along b, the ε₂ of the transitions between bands is already over 1 at 0.3 eV, the lowest energy that is looked at, so no onset is given. A clear window, in which it stays under 1 just above the plasmon, is looked for only where the plasmon lies under 5 eV.", "At 633 nm, by axis, ε is −2.8 + 15i along a, 2.8 + 13i along b and −0.01 + 17i along c. Depending on the polarisation, it reflects 53% along a, 43% along b and 51% along c, a contrast of 10 points.", "The absorption of a small sphere of it in water has no strong, clear peak between 0.5 and 5 eV, but rises to 50 μm² per μm³ by 5 eV. The sphere's plasmon needs ε₁ near −3.5 and a small ε₂.", "From 1.73 eV to 2.86 eV, ε₁ is negative for one polarisation and positive for another, and that is the widest of several such stretches. But to count as hyperbolic it has to be larger in size than ε₂ in both, and no such range is 0.05 eV wide. Within that stretch it comes nearest at 1.97 eV, where ε is −2.9 + 15i along a, 2.7 + 13i along b and −0.27 + 17i along c."]}, "run_times": {"this_property": ["r²SCAN single point with independent-particle optics (16 atoms, 180 k-points, 90-point k-mesh for the optics, 256 bands, k·p interpolation between the k-points): 46 s on 16 vCPUs (AMD EPYC)."]}}